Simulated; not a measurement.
{"property": "how strain changes a hop's barrier", "host": "bixbyite Y2O3", "formula": "Y2O3", "defect": "an interstitial Co", "symbol": "Co_i", "method": "Plane-wave PAW DFT, in a supercell of 160 sites with one k-point away from Γ, Gaussian smearing of 0.01 eV and no symmetry, at 0 K and without vibrations, dispersion or spin–orbit coupling. The starts are the lowest form and the highest saddle of the lowest path for long-range travel that a search with elastic bands had found in r²SCAN, without strain and with an older build. r²SCAN relaxed the atoms to 0.005 eV/Å without strain, and to 0.01 at each strain of the series. The saddle, to twice those forces, came from a minimum-mode search that tested its curvature and order once but not its ends, and was mostly followed by relaxations across that mode and our own Newton steps along it. HSE06 and PBEsol each moved the atoms again, without strain. Each method has its own lattice and elastic constants, and its cutoff's middle is 570 eV in r²SCAN, 510 eV in HSE06 and 510 eV in PBEsol. Each relaxed cell was searched for lower electronic states, with an open shell's net spin held. A strained one starts from the unstrained structure and magnetic order, so another form may come lower under strain. Dipoles come from the stress less the perfect supercell's, averaged over the defect's own symmetry. Charged formation energies have Kumagai and Oba's correction, with r²SCAN's static permittivity and its slope in the strain. Their dipoles take the band edge's own slope, in place of the program's estimated offset. A barrier is a plain difference of energies.", "known_error": "This kind missed its check against measurements. The main methods missed five measured migration volumes, all small, by 93% of their mean size on average. Only one was in a host with a gap, germanium, where r²SCAN has the right sign but over twice the size. No saddle's anisotropy was checked. A migration volume can depend on the supercell's size, mostly in oxides and Ge. In r²SCAN a larger supercell changed 13 of 77 migration volumes by over 10% and 0.5 Å³, with a median of 19% among those. Ten of them were among the 32 in oxides, and two among the five in Ge.", "definitions": "Strain and stress are positive in tension. The conventional cell's a lies along x and its b in the plane of x and y, and tensors are listed as xx, yy, zz, yz, xz and xy. The elastic dipole is minus the formation energy's slope in the strain, with the atoms' chemical potentials fixed. The relaxation volume is that energy's slope in the pressure, where 1 Å³ is 6.24 meV/GPa. It's the crystal's change of volume at a fixed number of sites. An atom's listed neighbours are only its nearest, and may leave out bonds that are over about a tenth longer. A charged defect's values depend on where its electrons go, and have the Fermi level tied to the valence band's top unless they name the conduction band. Where a strain splits either edge, dipoles and slopes take its mean. The barrier is the saddle's energy over the lowest form's, which needn't lie beside it, and leaves out the defect's formation. The migration dipole is the saddle's less the mean over the lowest form's orientations, and a positive migration volume means that pressure raises the barrier. Under biaxial strain the crystal is a film on the named plane with a free face, and under uniaxial stress a bar along the named direction with free sides, both by linear elasticity. Slopes are for the printed orientation under each equivalent plane or direction. The series takes at each sign the one that lowers the energy most, as if the defect could turn, and does so for the form and the saddle separately, so it gives the easiest copy of this hop, which needn't be enough for long-range travel. The barrier's slopes hold only while a strain splits the lowest form's orientations by less than kT.", "notes": ["This charge needn't be the stable one at a given Fermi level.", "All the methods share a supercell and k-point that needn't have the host's symmetry. Where an unpaired electron has nearly equal orbitals to choose from, that can pick one or turn the dipole."], "host_crystal": {"space_group": "Ia-3", "a_b_c_Å": {"r²SCAN": [10.609, 10.609, 10.609], "HSE06": [10.587, 10.587, 10.587], "PBEsol": [10.544, 10.544, 10.544]}, "volume_per_atom_Å3": {"r²SCAN": 14.93, "HSE06": 14.83, "PBEsol": 14.65}, "bulk_modulus_GPa": {"r²SCAN": 149, "HSE06": 149, "PBEsol": 149}, "elastic_constants_in_r²SCAN_GPa": {"C11": 223, "C12": 112, "C44": 75}, "band_gap_eV": {"r²SCAN": 4.67, "HSE06": 5.69, "PBEsol": 4.12}, "gap_under_pressure_meV_per_GPa": {"r²SCAN": 27.2, "HSE06": 28.9, "PBEsol": 25.6}}, "lowest_form": {"charge": 1, "net_spin_μB": 2, "structure_in_r²SCAN": {"point_group_within_0.04_Å": "-3", "in_words": "One Co lies between the sites, with 6 O at 2.26 Å and 6 Y at 2.77 Å. The largest moments, in μB, are 1.84 on Co.", "nearest_atoms_Å": ["Co 0.00 0.00 0.00", "O -1.25 1.10 1.52", "O -1.52 -1.25 -1.10", "O 1.10 -1.52 1.25", "O 1.25 -1.10 -1.52", "O 1.52 1.25 1.10", "O -1.10 1.52 -1.25", "Y 0.00 -2.75 -0.33", "Y -0.33 0.00 -2.75", "Y 2.75 -0.33 0.01", "Y 0.33 0.01 2.75", "Y -2.75 0.33 -0.01", "Y -0.01 2.76 0.33"]}, "Bader_charges_and_volumes_in_r²SCAN": "Co +0.66 e and 11.7 Å³; the perfect host's O -1.47 e and 16.2 Å³; the perfect host's Y +2.21 e and 12.9 Å³", "elastic_dipole_eV": {"r²SCAN": [4.0, 4.0, 4.0, -1.5, -1.5, 1.5], "HSE06": [4.1, 4.1, 4.1, -1.3, -1.3, 1.3], "PBEsol": [3.7, 3.7, 3.7, -1.7, -1.7, 1.7]}, "relaxation_volume_Å3": {"r²SCAN": 4.3, "HSE06": 4.4, "PBEsol": 3.9}, "relaxation_volume_with_the_Fermi_level_at_the_conduction_band_Å3": {"r²SCAN": 8.6, "HSE06": 9.0, "PBEsol": 8.0}}, "saddle": {"charge": 1, "net_spin_μB": 2, "structure_in_r²SCAN": {"point_group_within_0.04_Å": "1", "in_words": "One Co lies between the sites, with 3 O at 1.93 to 2.04 Å, 2 Y at 2.52 to 2.57 Å and 1 Y at 2.73 Å. The host's other largest moves are Y by 0.44 Å. The largest moments, in μB, are 1.78 on Co.", "nearest_atoms_Å": ["Co 0.00 0.00 0.00", "O -0.41 0.68 -1.75", "O -0.26 -1.83 0.63", "O 1.94 0.19 0.61", "Y -2.06 -1.07 -0.97", "Y 1.39 1.99 -0.86", "Y 0.95 -0.90 2.40"]}, "Bader_charges_and_volumes_in_r²SCAN": "Co +0.65 e and 12.6 Å³", "elastic_dipole_eV": {"r²SCAN": [5.8, 5.9, 7.8, -3.6, 2.4, 4.3], "HSE06": [6.4, 6.2, 8.1, -3.5, 2.4, 4.5], "PBEsol": [4.6, 5.1, 7.4, -3.3, 2.3, 4.1]}, "relaxation_volume_Å3": {"r²SCAN": 7.0, "HSE06": 7.4, "PBEsol": 6.2}, "relaxation_volume_with_the_Fermi_level_at_the_conduction_band_Å3": {"r²SCAN": 11.3, "HSE06": 12.1, "PBEsol": 10.3}}, "hop": {"largest_moves_between_its_ends": "Co by (1.1, -1.0, -1.0) Å", "barrier_eV": {"r²SCAN": 1.09, "HSE06": 1.18, "PBEsol": 1.11}, "migration_dipole_eV": {"r²SCAN": [1.8, 1.9, 3.8, -3.6, 2.4, 4.3], "HSE06": [2.3, 2.2, 4.1, -3.5, 2.4, 4.5], "PBEsol": [1.0, 1.5, 3.7, -3.3, 2.3, 4.1]}, "migration_volume_Å3": {"r²SCAN": 2.7, "HSE06": 3.1, "PBEsol": 2.2}, "slopes_of_the_barrier": {"meV_per_%_of_biaxial_strain": {"(0 0 1)": {"r²SCAN": 1, "HSE06": -5, "PBEsol": 14}, "(0 1 0)": {"r²SCAN": -38, "HSE06": -43, "PBEsol": -32}, "(1 0 0)": {"r²SCAN": -39, "HSE06": -40, "PBEsol": -42}}, "meV_per_%_of_strain_under_uniaxial_stress": {"[1 1 0]": {"r²SCAN": -51, "HSE06": -56, "PBEsol": -44}, "[1 -1 0]": {"r²SCAN": 52, "HSE06": 52, "PBEsol": 55}, "[1 0 -1]": {"r²SCAN": 13, "HSE06": 11, "PBEsol": 14}, "[1 0 1]": {"r²SCAN": -44, "HSE06": -46, "PBEsol": -40}, "[0 1 -1]": {"r²SCAN": -59, "HSE06": -58, "PBEsol": -56}, "[0 1 1]": {"r²SCAN": 27, "HSE06": 26, "PBEsol": 22}}}, "classical_rates_with_an_assumed_prefactor_of_1e13_per_s": {"at_400_°C": {"log10_of_hops_per_s": {"r²SCAN": 4.9, "HSE06": 4.2, "PBEsol": 4.7}, "factor_at_1_GPa_of_pressure": {"r²SCAN": 0.75, "HSE06": 0.72, "PBEsol": 0.79}, "range_of_the_methods_in_decades": 0.7}}}, "agreement_of_the_methods": "Each of the defect's volumes and slopes has 3 methods. Of the 14 that aren't close to zero, they differ on the sign of 1 (the biaxial slope for the barrier on (0 0 1)), and their range is a median 16% of the largest size.", "series_in_r²SCAN": {"hydrostatic_pressure": {"volume_change_%": [-1.5, 0.0, 1.5], "pressure_GPa": [2.31, 0.0, -2.16], "lowest_form": {"mean_distance_from_Co_to_its_6_nearest_O_Å": [2.248, 2.258, 2.267]}, "saddle": {"mean_distance_from_Co_to_its_3_nearest_O_Å": [1.96, 1.974, 1.989]}, "barrier_eV": [1.125, 1.085, 1.049]}, "biaxial_strain_on_(0 0 1)_unless_another_is_named": {"strain_%": [-2.0, -1.0, 0.0, 1.0, 2.0], "stress_GPa": [-4.7, -2.29, 0.0, 2.16, 4.2], "volume_change_per_unit_strain": 0.99, "lowest_form": {"mean_distance_from_Co_to_its_6_nearest_O_Å": [2.245, 2.252, 2.258, 2.264, 2.269]}, "saddle": {"plane": ["(0 0 1)", "(0 0 1)", null, "(1 0 0)", "(1 0 0)"], "mean_distance_from_Co_to_its_3_nearest_O_Å": [1.951, 1.961, 1.974, 1.978, 1.978]}, "barrier_eV": [1.074, 1.082, 1.085, 1.04, 0.982]}, "uniaxial_stress_along_[1 1 0]_unless_another_is_named": {"strain_%": [-1.0, 0.0, 1.0], "stress_GPa": [-1.81, 0.0, 1.76], "volume_change_per_unit_strain": 0.4, "lowest_form": {"direction": ["[1 -1 0]", null, "[1 1 0]"], "mean_distance_from_Co_to_its_6_nearest_O_Å": [2.252, 2.258, 2.257]}, "saddle": {"direction": ["[1 -1 0]", null, "[0 1 -1]"], "mean_distance_from_Co_to_its_3_nearest_O_Å": [1.971, 1.974, 1.975]}, "barrier_eV": [1.047, 1.085, 1.046]}}, "run_times": ["r²SCAN relaxation and search for lower states of the perfect supercell, in the DFT code (160 atoms): 117 s on 16 vCPUs (AMD EPYC).", "r²SCAN relaxation and search for lower states, in the DFT code (161 atoms): 312 s on 16 vCPUs (AMD EPYC 9755).", "r²SCAN relaxations and searches for lower states under strain of the perfect supercell, in the DFT code, 6 runs (160 atoms): 215 to 550 s each on 16 vCPUs (AMD EPYC).", "r²SCAN relaxations and searches for lower states under strain, in the DFT code (161 atoms): 1,834 s on 16 vCPUs (Intel Xeon 6975P-C).", "r²SCAN saddle search and search for lower states, in the DFT code (161 atoms): 3,141 s on 16 vCPUs (AMD EPYC 9755).", "r²SCAN saddle searches and searches for lower states under strain, in the DFT code (161 atoms): 4,909 s on 16 vCPUs (AMD EPYC 9755).", "HSE06 relaxation and search for lower states of the perfect supercell, in the DFT code (160 atoms): 39 s on one H200.", "HSE06 relaxation and search for lower states, in the DFT code (161 atoms): 43 s on one H100.", "HSE06 saddle search and search for lower states, in the DFT code (161 atoms): 109 s on one H100.", "PBEsol relaxation and search for lower states of the perfect supercell, in the DFT code (160 atoms): 136 s on 8 vCPUs (AMD EPYC).", "PBEsol relaxation and search for lower states, in the DFT code (161 atoms): 273 s on 8 vCPUs (AMD EPYC 9755).", "PBEsol saddle search and search for lower states, in the DFT code (161 atoms): 770 s on 8 vCPUs (AMD EPYC 9755)."]}